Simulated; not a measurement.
{"formula": "La4Pd12Au", "space_group": "Im-3m", "property": "optical response and colour of a metal", "method": {"name": "r²SCAN", "program": "dft", "known_error": "In our tests on 21 metals, its reflectance near 633 nm missed the measured one by 4 percentage points in the median, but by 19 to 28 in copper, TiN and AuAl₂, and in an earlier test by 38 in VN."}, "notes": ["The spectrum is that of independent particles, without local fields or spin–orbit coupling. The free electrons' damping isn't calculated, but taken as 0.1 eV. The transitions between bands are smeared by 0.1 eV, and their lifetimes, which would smooth peaks and dips, are left out.", "A reflectance is a flat surface's at normal incidence, and the colour is that of its mirror reflection in daylight. They and ε are means over polarisations. The film is free-standing and has that mean ε, and the sunlight is AM1.5G. The sphere is far smaller than the wavelength, and a value for a range is a mean over photon energy. The dip is the lowest clear local minimum from 390 to 750 nm, and its place is only rough.", "r²SCAN misplaces the f levels of La, so the transitions from or to them are unreliable.", "The lowest plasmon is taken as the first energy at which ε₁ rises through zero with an ε₂ under 2, or under 5 if that zero is sharp. The strongest peak of energy loss can lie far higher. Over 8 eV ε₁ often grazes zero, so the plasmon can be many eV wide, and another zero could have counted. Its energy hasn't been tested against measurement."], "values": {"unscreened_plasma_energy_of_free_electrons_eV": 3.55, "lowest_plasmon_eV": 9.73, "interband_onset_eV": null, "reflectance_percent": {"450 nm": 51, "550 nm": 49, "633 nm": 44, "650 nm": 43}, "permittivity_at_633_nm": {"ε1": 13, "ε2": 15}, "dip_in_reflectance": {"wavelength_nm": 690, "reflectance_percent": 42}, "interband_ε2": {"0.5 eV": 18, "0.75 eV": 16, "1 eV": 15, "1.25 eV": 16, "1.5 eV": 19, "2 eV": 16, "3 eV": 20, "5 eV": 9.8}, "colour_CIELAB": {"L*": 75, "a*": -2, "b*": -3, "C*": 3}, "sunlight_absorbed_by_an_opaque_piece_percent": 51, "daylight_through_a_10_nm_film_percent": 22, "absorption_of_a_small_sphere_in_water_um2_per_um3": {"400 to 700 nm": 9.8, "700 to 1350 nm": 5.3}, "mean_interband_ε2_from_800_to_2500_nm": 17}, "structure": {"cell": {"a": 8.662}, "sites": [["La", "8c", 0.25, 0.25, 0.25], ["Pd", "12d", 0.25, 0, 0.5], ["Pd", "12e", 0.3048, 0, 0], ["Au", "2a", 0, 0, 0]], "relaxed_in": "r²SCAN", "starting_structure": "a calculated one from the Alexandria database"}, "ground_state": {"method": "r²SCAN", "program": "dft", "energy_above_hull_meV_per_atom": 0, "magnetic_order": "none"}, "notes_on_the_results": {"notes": ["The mean ε₁ first rises through zero at 0.76 eV, but with an ε₂ of 19 that is too damped to count as a plasmon. The lowest zero that is sharp, or has little loss, is the plasmon at 9.73 eV.", "Up to 8 eV, the mean ε₂ of the transitions between bands has local peaks of 20 at 1.4 eV and 22 at 2.8 eV. It is already over 1 at 0.3 eV, the lowest energy that is looked at, so no onset is given. A clear window, in which it stays under 1 just above the plasmon, is looked for only where the plasmon lies under 5 eV.", "The absorption of a small sphere of it in water has no strong, clear peak between 0.5 and 5 eV, but rises to 55 μm² per μm³ by 5 eV. The sphere's plasmon needs ε₁ near −3.5 and a small ε₂."]}, "run_times": {"this_property": ["r²SCAN single point with independent-particle optics (17 atoms, 6×6×6 k-mesh, 342 bands, k·p interpolation between the k-points): 2.7 min on 4 vCPUs (AMD EPYC)."]}}